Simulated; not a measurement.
{"formula": "BaSeO3", "space_group": "P2_1/m", "property": "quasiparticle band gap", "method": {"name": "G₀W₀ from r²SCAN, without phonons or spin–orbit coupling, but for the values that name the coupling", "program": "dft", "known_error": "In our tests on 25 oxides such as SnO₂, CaO and LaAlO₃, G₀W₀ from r²SCAN missed 12 measured band gaps by 0.4 eV on average, either way, and lay 0.3 above 13 edges of absorption."}, "notes": ["For the gap with spin–orbit coupling, each band edge is moved as the coupling moves it in r²SCAN.", "Excitons absorb light below this gap: by some tens of meV in a covalent semiconductor, by up to several tenths of an eV in an oxide, and by 1 to 4 eV where molecular ions or separate groups, such as NO₂⁻ or VO₄³⁻, hold them.", "The DFT code gives the quasiparticle levels, and our own scripts extrapolate them in plane waves and k-points and interpolate them onto a denser mesh of k-points.", "Coordinates of k are in the reciprocal axes of the conventional cell."], "caution": "Some of these results are doubtful; see the notes after them.", "values": {"band_gap_eV": 6.55, "gap_type": "direct, or nearly so", "valence_top_at": "near k = (0.49, 0.3, −0.49)", "conduction_bottom_at": "near k = (0.49, 0.3, −0.49)", "least_direct_gap_eV": 6.55, "numerical_error_eV": 0.08, "quasiparticle_weight_at_valence_top": 0.79, "quasiparticle_weight_at_conduction_bottom": 0.83, "gap_between_the_same_states_in_r²SCAN_eV": 4.36, "gap_between_the_same_states_with_bare_exchange_eV": 12.6, "band_gap_with_spin_orbit_eV": 6.55, "least_direct_gap_with_spin_orbit_eV": 6.55}, "structure": {"cell": {"a": 4.71, "b": 5.658, "c": 6.866, "beta": 107.11}, "sites": [["Ba", "2e", 0.1566, 0.25, 0.292], ["Se", "2e", 0.4322, 0.25, 0.838], ["O", "2e", 0.8069, 0.25, 0.8808], ["O", "4f", 0.3236, 0.017, 0.6768]], "relaxed_in": "r²SCAN", "starting_structure": "a calculated one from the Materials Project"}, "ground_state": {"method": "r²SCAN", "program": "dft", "energy_above_hull_meV_per_atom": 0, "band_gap_eV": 4.36, "magnetic_order": "none"}, "notes_on_the_results": {"notes": ["Other k-points, in another valley or along a flat band, lie so near an edge in energy that whether the gap is direct is too close to tell. Taken at face value, the valence band is 0.02 eV lower at the zone-boundary point k = (0.5, 0, −0.5) than at a point near k = (0.49, 0.3, −0.49).", "On 32 k-points, with the screening and the empty bands cut off at 100 eV, G₀W₀'s gap is an unconverged 6.20 eV. Extrapolating the mesh, from 16 and 32 points, changes that by 0.00 eV. Extrapolating the basis, by runs with harder PAW files and cutoffs of up to 260 eV on a coarser mesh, and by a remainder that is fitted to higher cutoffs in small cells, changes it by +0.35 eV. An edge lies between the mesh's points, where the correction is interpolated. The numerical error is about ±0.08 eV, mostly from the basis.", "Spin–orbit coupling changes r²SCAN's gap by under 0.02 eV."]}, "run_times": {"this_property": ["G₀W₀@r²SCAN quasiparticle energies with their ground state, 5 runs (10 atoms): from 8 s (4 k-points, 441 bands, 100 eV screening cutoff) to 39 s (32 k-points, 441 bands, 100 eV screening cutoff) on 4 vCPUs (Intel Xeon), summing to 1.9 min.", "G₀W₀@r²SCAN quasiparticle energies with their ground state (10 atoms, 4 k-points, 1,709 bands, 260 eV screening cutoff): 19 s on 16 vCPUs (Intel Xeon).", "r²SCAN single point with band energies, 2 runs (10 atoms, 60 k-points): 8 s (bands at 11 k-points) and 9 s (bands at 2 k-points) on 4 vCPUs (Intel Xeon).", "r²SCAN+SOC single point with band energies (10 atoms, 60 k-points, with a search for the band edges over many further k-points): 11 s on 16 vCPUs (Intel Xeon).", "Together these used 17 vCPU-minutes."]}}